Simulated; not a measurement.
{"formula": "Au2HfIn", "space_group": "P4/mmm", "property": "plasma frequency and Fermi velocity", "method": {"name": "r²SCAN", "program": "The DFT code and BoltzTraP2 26.3.1", "known_error": "In our tests on 28 metals, its plasma frequencies missed the measured ones by 13% in the median and were mostly too high, most of all in the magnets Fe and FeSn, at 1.7 and 2.6 times the measured."}, "notes": ["BoltzTraP2 interpolated the bands from 2175 irreducible k-points. The sums over the Fermi surface are at 300 K, without spin–orbit coupling. The plasma frequency is Drude's, unscreened. All electrons are taken to have one mean free path λ, which isn't calculated. Correlations that make electrons heavier are left out.", "These are the figures of the magnetic order that is given, and can change much with that order.", "The remaining notes are on the crystal's structure and ground state.", "r²SCAN can give a metal moments that are too large, or that the real one lacks, and can choose the wrong order."], "caution": "The crystal's structure or ground state is in some doubt; see the notes after the results.", "structure": {"cell": {"a": 3.229, "c": 7.52}, "sites": [["Au", "2g", 0, 0, 0.2397], ["Hf", "1c", 0.5, 0.5, 0], ["In", "1d", 0.5, 0.5, 0.5]], "relaxed_in": "r²SCAN", "starting_structure": "a calculated one from the Alexandria database"}, "values": {"plasma_frequency_eV": 5.63, "rms_fermi_velocity_1e5_m_per_s": 7.55, "resistivity_times_mean_free_path_1e-16_ohm_m2": 12.3, "lowest_plasma_frequency_eV": 4.79, "highest_plasma_frequency_eV": 6.0, "resistivity_times_mean_free_path_along_best_axis_1e-16_ohm_m2": 10.6, "resistivity_times_mean_free_path_along_worst_axis_1e-16_ohm_m2": 17.7}, "ground_state": {"method": "r²SCAN", "program": "dft", "energy_above_hull_meV_per_atom": 120, "magnetic_order": "antiferromagnetic", "kind_of_order_is_decided_in_this_method": false}, "notes_on_the_results": {"notes": ["The plasma frequency is 6.00 eV in the ab plane and 4.79 along c, with a root mean square of 5.63. On their own k-mesh, these sums have 0.42 states per eV and atom at the Fermi level.", "The resistivity times λ is 10.6 × 10⁻¹⁶ Ω m² in the ab plane and 17.7 along c, with a harmonic mean of 12.3.", "The remaining notes are on the crystal's structure and ground state.", "Another structure of this formula, one from the Materials Project in space group Fm-3m, lies 54 meV per atom below the crystal.", "The magnetic order is undecided, since the lowest states are too close to rank with confidence."]}, "run_times": {"this_property": ["r²SCAN single point with band energies, 13 runs (8 atoms, 1,350 k-points, spin-polarised): from 39 s (bands at 132 k-points) to 73 s (bands at 544 k-points) on 16 vCPUs (Intel Xeon), summing to 12 min.", "BoltzTraP2, band interpolation and Boltzmann transport, 5 runs (8 atoms, 12 bands): from 17 s (330 irreducible k-points) to 42 s (2,175 irreducible k-points) on 4 vCPUs (AMD EPYC), summing to 1.9 min.", "Together these used 3.3 vCPU-hours."]}}